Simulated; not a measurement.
{"formula": "RbHgAuS2", "space_group": "P2/c", "property": "refractive index and optical absorption", "method": {"name": "r²SCAN+rVV10 by independent particles, moved to HSE06's gap, without excitons, local fields, phonons or spin–orbit coupling", "program": "dft", "known_error": "In our tests on 54 crystals with direct gaps over 1.2 eV, it missed the refractive index measured below the gap by 3% on average, while Abbe numbers were about a quarter too high, and absorption near the edge was often only half the measured."}, "notes": ["If p, d or f levels of Hg and Au form a band edge, spin–orbit coupling mixes them, which can shrink the spread between polarisations.", "The onsets share the error of HSE06's gap. In our tests on 150 semiconductors to which it gave 1 to 4 eV, HSE06 missed the measured gap by 0.3 eV on average, and was up to about 1 eV too narrow in ionic ones.", "Coordinates of k are in the reciprocal axes of the conventional cell.", "The remaining notes are on the crystal's structure and ground state.", "The gap in r²SCAN+rVV10 is typically 20 to 30% too narrow, by our tests."], "caution": "Some of these results are doubtful; see the notes after them.", "structure": {"cell": {"a": 6.958, "b": 5.684, "c": 7.209, "beta": 107.03}, "sites": [["Rb", "2e", 0, 0.2887, 0.25], ["Hg", "2f", 0.5, 0.985, 0.25], ["Au", "2b", 0.5, 0.5, 0], ["S", "4g", 0.2682, 0.1987, 0.9398]], "relaxed_in": "r²SCAN+rVV10", "starting_structure": "a calculated one from the Alexandria database"}, "values": {"refractive_index_at_long_wavelengths": 2.35, "electronic_permittivity": 5.54, "refractive_index_at_589_nm": 2.52, "refractive_index_at_589_nm_by_polarisation": {"nearly perpendicular to the bc plane": 2.46, "along b": 2.52, "at 7° from c": 2.58}, "birefringence_at_long_wavelengths": 0.089, "birefringence_at_589_nm": 0.126, "abbe_number": null, "onset_of_direct_absorption_at_1_per_μm_eV": 2.97, "onset_above_band_gap_eV": 0.52, "onset_of_direct_absorption_at_10_per_μm_eV": 3.12, "direct_absorption_at_589_nm_per_μm": 0, "efficiency_of_an_ideal_solar_cell_0.5_μm_thick_by_direct_absorption_percent": 4.0}, "ground_state": {"method": "r²SCAN+rVV10", "program": "dft", "energy_above_hull_meV_per_atom": 20, "magnetic_order": "none"}, "notes_on_the_results": {"notes": ["Every transition is moved up by 0.65 eV, which makes the least direct gap 2.94 eV, as in HSE06. The band gap in HSE06 is 2.44 eV, and without phonons nothing is absorbed between the two.", "The transition across r²SCAN+rVV10's least direct gap, at the zone-boundary point k = (0, 0.5, 0), is allowed: its Kane energy 2|p|²/m is 1.04 eV, as a mean over polarisations.", "Some polarisation reaches 1 per μm at 2.94 eV, and at 3.04 eV all of them do, a spread of 0.10 eV. The first polarisation lies at 47° from c and the last at 32° from c, 79° apart.", "Up to 10 eV, the mean ε₂, smoothed by 0.1 eV, has peaks of 4.6 at 3.7 eV, 7.2 at 5.0 eV and 7.8 at 7.1 eV.", "The mean index rises by 0.1692 from 656 to 486 nm, for an Abbe number of 9.0, which doesn't count, since with phonons the crystal would absorb some of that light across its indirect gap.", "Sunlight (AM1.5G) offers 6.9 mA/cm² above the band gap of 2.44 eV, of which a film 500 nm thick on a mirror, with no reflection at its front, absorbs 2.1 by direct transitions. With only the radiative loss of a perfect absorber with that gap, a film's efficiency would be 4.0%. With so indirect a gap a real film also absorbs with a phonon's help, as silicon does, and could be far more efficient.", "Spin–orbit coupling, which is left out, narrows the least direct gap by 0.06 eV, and may move the onsets by as much."]}, "run_times": {"this_property": ["HSE06 single point with band energies (10 atoms, 36 k-points, bands at 9 k-points): 41 s on 16 vCPUs (Intel Xeon).", "r²SCAN+rVV10 single point with independent-particle optics (10 atoms, 60 k-points, 30-point k-mesh for the optics, 110 bands, k·p interpolation between the k-points): 40 s on 4 vCPUs (Intel Xeon).", "r²SCAN+rVV10 single point with independent-particle optics (10 atoms, 60 k-points, 1 k-point for the optics, 19 empty bands): 40 s on 4 vCPUs (Intel Xeon).", "Together these used 16 vCPU-minutes."]}}